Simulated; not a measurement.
{"title": "On β-ZrF₄(-111), one Zr atom takes 4 C₂H₅ in exchange for the surface's halide", "sort": "ligand exchange", "process": "A model of a step in thermal atomic layer etching. Materials and reagents are varied systematically, so this pair needn't be a known or workable etch.", "surface": "β-ZrF₄(-111). The reacting atom is one of the top Zr atoms, chosen for its low coordination. It starts with 6 F as neighbours, of which 1 F is terminal.", "notation": "Each energy is that of its equation's right side less the left, so it's negative where energy is released. What isn't in square brackets is a gas.", "series": [{"series": "On fluorides and fluorinated surfaces, a metal atom takes 4 C₂H₅ in exchange for the surface's halide", "what_changes": "the surface", "here": "β-ZrF₄(-111)"}, {"series": "On surfaces of ZrF₄, a metal atom takes 4 C₂H₅ in exchange for the surface's halide", "what_changes": "the face or the site", "here": "β-ZrF₄(-111)"}, {"series": "On β-ZrF₄(-111), one Zr atom takes 4 of an anionic ligand in exchange for the surface's halide", "what_changes": "the ligand", "here": "C₂H₅"}, {"series": "On β-ZrF₄(-111), one Zr atom takes one C₂H₅ after another", "what_changes": "their number", "here": 4}, {"series": "On fluorides and fluorinated surfaces, a metal atom takes as many C₂H₅ as its valence", "what_changes": "the surface", "here": "β-ZrF₄(-111)"}], "method": {"slab": "The slab was cut from the crystal, at r²SCAN+rVV10's lattice, as a stoichiometric and nonpolar one whose ending the learned potential PET-MAD chose. Both its sides were relaxed in r²SCAN+rVV10 before its lowest atoms were held. For this record DFT relaxed all but the 40 held atoms of the slab's 135 (Zr₂₇F₁₀₈), in a periodic cell of 12.59 by 15.35 Å at 112° (1.80 nm²) that is 30 Å high.", "dft": "Plane-wave PAW DFT in our DFT code, with a cutoff of 570 eV (around which the plane waves fade out), the Γ point alone, Gaussian smearing of 0.02 eV and a dipole correction. Each gas is one molecule in a box, at the same cutoff. Structures were converged on r²SCAN+rVV10's own forces, to 0.03 eV/Å unless a doubt says otherwise, by our optimiser, in which a learned potential only chooses the next point. Each energy is then a single point with a search for lower electronic states, magnetic ones included. The values in HSE06-D3(BJ), rev-vdW-DF2, RPBE and ωB97M-V are such single points on r²SCAN+rVV10's structures, and not those methods' own minima or saddles. RPBE has no dispersion term, so can put a state that dispersion binds, as it does a large adsorbed molecule, far too high.", "search": "Each changed surface was searched with the potential PET-MAD-S 1.6, learned from r²SCAN without spin, with D3(BJ) added, in 480 to 768 relaxations from random starts, short hot dynamics, ligands placed anew and hops of anions. Only forms in which every ligand is whole and bonded to the reacting atom, and no other metal atom has moved by over 1.6 Å, were counted. Those counts include a deeper search, from new starts and with more moves of anions, for the surface with 3 C₂H₅ on its Zr atom and 3 F fewer, the surface with 4 C₂H₅ on its Zr atom and 4 F fewer and the surface without its Zr atom and 4 F. For the surface with 3 C₂H₅ on its Zr atom and 3 F fewer, DFT also relaxed a form that was found from another start, or on the matching slab of Hf. The vacancy was also searched without the limit on moves, which gained 0.1 eV at most. More starts were then made from these states' forms and their relatives' (with other ligands, or more or fewer, on this slab or a like one), and most were first relaxed and ranked with a second learned potential. Such a start led DFT to the given form of [the surface with 4 C₂H₅ on its Zr atom and 4 F fewer]. This record's counts and times leave out that ranking, and the starts that weren't kept. Molecules' shapes and spins were searched with the learned potential OrbMol-v2. DFT relaxed the lowest one or few of each, and its own lowest is given. A lower form may exist.", "crystal": "The bulk crystal is ZrF₄ in the space group C2/c, relaxed in r²SCAN+rVV10, with a 3×3×4 mesh of k-points."}, "known_errors": ["This sort missed our check against the temperatures at which chlorosilanes and TiCl₄ begin to etch fluoride powders, which tests only an order. Over 17 cases, the energy of an atom's whole removal from one flat face in r²SCAN+rVV10 put 28 of 38 like pairs (74%) in the measured order, where the mark was 75% and chance gives 50%. Those cases rest on seven slabs, and no other ligand or sort of surface was tested.", "A search with twice the effort and another seed led DFT to a form of one of the changed surfaces over 0.1 eV lower in 11 of 46 repeated cases (by up to 1.33 eV). Those repeats were made without any deeper search. On halides, slabs with 1.5 to 2.1 times the atoms changed 12 cases' energies by 0.076 eV on average (2.1% of their mean size), and by at most 0.22. VASP, on the same structures and where it found the same total moments, changed 26 cases' energies by 0.035 eV on average (1.3% of their mean size), and by at most 0.18. A finer k-mesh changed 24 cases' energies by 0.007 eV on average (0.2% of their mean size), and by at most 0.08.", "With two or more ligands on the atom, one search alone can miss a far lower form. ", "Molecules and crystals passed our check of the changes between like cases, against measured or tabulated enthalpies, which include the vibrations that these energies lack. r²SCAN+rVV10's mean errors, with their shares of the enthalpies' mean size, were 0.17 eV (5%) for 19 sublimations of halides, 0.10 eV (9%) for 13 gaseous dimers and adducts, 0.31 eV (33%) for 9 gas reactions that each exchange two to four F for Cl (half of it from InF₃ alone) and 0.33 eV (35%) for 4 reactions that form gaseous acetylacetonates. In the first two groups its values mostly lie above the enthalpies. On r²SCAN+rVV10's structures the four shares were 4, 8, 50 and 52% in HSE06-D3(BJ); 11, 10, 39 and 46% in rev-vdW-DF2; 43, 42, 41 and 53% in RPBE; 4, 5, 35 and 24% in ωB97M-V.", "Energies are electronic ones, extrapolated to no smearing, with no zero-point, thermal or entropy terms and no spin–orbit coupling. They hold for this slab and coverage, and the slab's size wasn't varied for this case.", "These are differences between minima. No barrier was calculated, nor any decomposition of the ligands, and each gas is the one written molecule, though some would condense or form larger ones."], "values": [{"quantity": "energy to take up the last ligand from its acid", "definition": "[the surface with 3 C₂H₅ on its Zr atom and 3 F fewer] + C₂H₆ → [the surface with 4 C₂H₅ on its Zr atom and 4 F fewer] + HF", "eV": {"r²SCAN+rVV10": 3.15, "HSE06-D3(BJ)": 2.87, "rev-vdW-DF2": 2.99, "ωB97M-V": 3.2}}, {"quantity": "energy for the atom to leave with its ligands", "definition": "[the surface with 4 C₂H₅ on its Zr atom and 4 F fewer] → [the surface without its Zr atom and 4 F] + Zr(C₂H₅)₄", "eV": {"r²SCAN+rVV10": 1.81, "HSE06-D3(BJ)": 1.72, "rev-vdW-DF2": 1.19, "ωB97M-V": 1.69}}, {"quantity": "energy for the atom to leave as its plain halide", "definition": "[the starting surface] → [the surface without its Zr atom and 4 F] + ZrF₄", "eV": {"r²SCAN+rVV10": 2.75, "HSE06-D3(BJ)": 2.41, "rev-vdW-DF2": 2.02, "RPBE": 0.52, "ωB97M-V": 2.74}, "agreement": "The 4 methods with dispersion agree on the sign, and span 0.73 eV, or 27% of r²SCAN+rVV10's value. RPBE, without dispersion, has the same sign as r²SCAN+rVV10."}, {"quantity": "energy of the whole removal from this site", "definition": "[the starting surface] + 4 C₂H₆ → [the surface without its Zr atom and 4 F] + Zr(C₂H₅)₄ + 4 HF", "eV": {"r²SCAN+rVV10": 13.04, "HSE06-D3(BJ)": 12.26, "rev-vdW-DF2": 12.11, "RPBE": 10.87, "ωB97M-V": 12.93}, "agreement": "The 4 methods with dispersion agree on the sign, and span 0.93 eV, or 7% of r²SCAN+rVV10's value. RPBE, without dispersion, has the same sign as r²SCAN+rVV10."}, {"quantity": "energy of the whole removal from the bulk crystal", "definition": "[one Zr atom's share of the bulk crystal] + 4 C₂H₆ → Zr(C₂H₅)₄ + 4 HF", "eV": {"r²SCAN+rVV10": 12.89, "HSE06-D3(BJ)": 12.13, "rev-vdW-DF2": 11.98, "RPBE": 10.73, "ωB97M-V": 12.81}, "agreement": "The 4 methods with dispersion agree on the sign, and span 0.91 eV, or 7% of r²SCAN+rVV10's value. RPBE, without dispersion, has the same sign as r²SCAN+rVV10."}, {"quantity": "energy to take up the last ligand from another reagent", "definition": "[the surface with 3 C₂H₅ on its Zr atom and 3 F fewer] + Zn(C₂H₅)₂ → [the surface with 4 C₂H₅ on its Zr atom and 4 F fewer] + ZnF(C₂H₅)", "eV": {"r²SCAN+rVV10": 1.83, "HSE06-D3(BJ)": 1.66, "rev-vdW-DF2": 1.72, "ωB97M-V": 1.94}}, {"quantity": "energy of the whole removal from this site by that reagent", "definition": "[the starting surface] + 4 Zn(C₂H₅)₂ → [the surface without its Zr atom and 4 F] + Zr(C₂H₅)₄ + 4 ZnF(C₂H₅)", "eV": {"r²SCAN+rVV10": 7.76, "HSE06-D3(BJ)": 7.39, "rev-vdW-DF2": 7.05, "RPBE": 5.75, "ωB97M-V": 7.88}, "agreement": "The 4 methods with dispersion agree on the sign, and span 0.83 eV, or 11% of r²SCAN+rVV10's value. RPBE, without dispersion, has the same sign as r²SCAN+rVV10."}], "notes": ["In the search for the surface with 3 C₂H₅ on its Zr atom and 3 F fewer, the learned potential met a form 2.24 eV below the given one, in which a ligand broke up or bonded to another atom than a metal's, and which DFT didn't calculate. That potential is unreliable where electrons pass to such a metal: it put a hydride on ZrF₄ 2.2 eV lower with its H moved to an F, which in r²SCAN+rVV10 is 2.7 eV higher.", "With 3 C₂H₅, a form with a ligand on a neighbouring atom may lie lower.", "In the search for the surface with 4 C₂H₅ on its Zr atom and 4 F fewer, the learned potential met a form 2.49 eV below the given one, in which a ligand broke up or bonded to another atom than a metal's, and which DFT didn't calculate (DFT met a form 0.31 eV lower in which a ligand was no longer bonded to the reacting atom). That potential is unreliable where electrons pass to such a metal: it put a hydride on ZrF₄ 2.2 eV lower with its H moved to an F, which in r²SCAN+rVV10 is 2.7 eV higher.", "With 4 C₂H₅, a ligand is mainly bonded to a neighbouring Zr atom."], "states": {"about": "All of these are r²SCAN+rVV10's, unless a key names another method. An atom's number is its place in the cell, and a bonded neighbour is any atom within about 1.3 times the sum of the covalent radii. A slab's gap and edges are those of the whole thin slab at its k-points, surface states and underside included, so they aren't the material's own. Where a molecule has no bound empty level, its LUMO is a state of its box. The dipole is the whole cell's, and is positive where its positive end is on top. Numbers differ from state to state. Positions are those of the reacting atom, its ligands and their bonded neighbours, or of the atoms around a vacancy, with the vacuum along +z.", "each": [{"state": "the starting surface", "formula": "Zr₂₇F₁₀₈", "bonded_neighbours_Å": {"Zr17": "F112 1.88, F49 1.99, F70 2.06, F61 2.09, F73 2.10, F77 2.11"}, "bonds_that_tie_it_to_the_surface_Å": {"Zr17": [1.99, 2.06, 2.09, 2.1, 2.11]}, "bader_charges_e": {"Zr17": 2.89}, "gap_eV": {"r²SCAN+rVV10": 5.53, "HSE06-D3(BJ)": 7.02}, "band_edges_from_the_vacuum_eV": {"r²SCAN+rVV10": {"highest_filled": -10.1, "lowest_empty": -4.57}, "HSE06-D3(BJ)": {"highest_filled": -11.23, "lowest_empty": -4.21}}, "dipole_e_Å": 0.5, "positions_Å": "Zr17 1.14 2.70 14.74; F49 -0.49 1.56 14.67; F61 -0.09 4.36 14.44; F70 2.49 1.14 14.52; F73 2.74 4.02 14.41; F77 0.91 2.79 12.64; F112 1.22 2.90 16.60"}, {"state": "the surface with 3 C₂H₅ on its Zr atom and 3 F fewer", "formula": "Zr₂₇C₆H₁₅F₁₀₅", "other_starts_relaxed_by_dft_lie_higher_by_eV": [0.61, 0.61, 0.76, 0.79, 0.82], "bonded_neighbours_Å": {"Zr17": "F49 2.10, F69 2.18, F75 2.22, F117 2.58, C133 2.23, C147 2.24, C140 2.71"}, "bonds_that_tie_it_to_the_surface_Å": {"Zr17": [2.1, 2.18, 2.22, 2.58]}, "ligands'_bonds_to_metal_atoms_Å": ["C₂H₅: C133–Zr17 2.23", "C₂H₅: C140–Zr10 2.33, C140–Zr17 2.71", "C₂H₅: C147–Zr17 2.24"], "rise_from_its_starting_place_Å": 0.35, "bader_charges_e": {"Zr17": 2.46, "C133": -0.42, "C140": -0.46, "C147": -0.41, "sum over the ligands": -1.35}, "gap_eV": {"r²SCAN+rVV10": 1.93, "HSE06-D3(BJ)": 2.92}, "dipole_e_Å": 0.76}, {"state": "the surface with 4 C₂H₅ on its Zr atom and 4 F fewer", "formula": "Zr₂₇C₈H₂₀F₁₀₄", "other_starts_relaxed_by_dft_lie_higher_by_eV": [0.25, 0.7, 0.97], "bonded_neighbours_Å": {"Zr17": "C153 2.13, C132 2.19, C139 2.35, C146 2.79, F74 2.17, F70 2.21, H149 2.29, H155 2.31"}, "bonds_that_tie_it_to_the_surface_Å": {"Zr17": [2.17, 2.21]}, "ligands'_bonds_to_metal_atoms_Å": ["C₂H₅: C132–Zr17 2.19", "C₂H₅: C139–Zr14 2.33, C139–Zr17 2.35, C140–Zr14 2.72", "C₂H₅: C146–Zr11 2.27, C146–Zr17 2.79", "C₂H₅: C153–Zr17 2.13"], "rise_from_its_starting_place_Å": 0.45, "bader_charges_e": {"Zr17": 2.31, "C132": -0.42, "C139": -0.61, "C146": -0.38, "C153": -0.41, "sum over the ligands": -1.68}, "gap_eV": {"r²SCAN+rVV10": 2.35, "HSE06-D3(BJ)": 3.32}, "band_edges_from_the_vacuum_eV": {"r²SCAN+rVV10": {"highest_filled": -6.13, "lowest_empty": -3.78}, "HSE06-D3(BJ)": {"highest_filled": -6.73, "lowest_empty": -3.41}}, "dipole_e_Å": 1.17, "positions_Å": "Zr11 -1.69 5.27 13.33; Zr14 4.24 -0.05 13.57; Zr17 1.21 2.95 15.19; F70 2.96 4.13 14.56; F74 0.46 2.95 13.15; C132 1.51 3.79 17.18; C133 0.54 3.92 18.34; H134 2.23 2.95 17.37; H135 2.14 4.69 17.08; H136 -0.03 3.00 18.50; H137 1.03 4.17 19.29; H138 -0.18 4.72 18.15; C139 2.84 1.28 14.87; C140 3.56 0.74 16.08; H141 2.05 0.67 14.42; H142 3.35 2.02 14.26; H143 4.37 0.00 15.87; H144 2.88 0.20 16.74; H145 4.07 1.53 16.63; C146 -0.28 5.30 15.11; C147 -0.09 6.57 15.93; H148 -0.59 4.48 15.77; H149 0.67 5.09 14.59; H150 -1.02 6.83 16.45; H151 0.17 7.43 15.31; H152 0.70 6.47 16.68; C153 0.03 1.40 16.05; C154 -0.06 0.30 17.07; H155 -0.70 2.22 16.26; H156 -0.24 1.03 15.04; H157 0.30 0.65 18.04; H158 -1.08 -0.06 17.21; H159 0.55 -0.55 16.76"}, {"state": "C₂H₆", "formula": "C₂H₆", "bonded_neighbours_Å": {"H1": "C2 1.09"}, "bader_charges_e": {"H1": -0.02, "C2": 0.06}}, {"state": "HF", "formula": "HF", "bonded_neighbours_Å": {"H1": "F2 0.92"}, "bader_charges_e": {"H1": 0.72, "F2": -0.72}}, {"state": "the surface without its Zr atom and 4 F", "formula": "Zr₂₆F₁₀₄", "other_starts_relaxed_by_dft_lie_higher_by_eV": [0.15, 0.15, 0.18, 0.33], "bonded_neighbours_Å": {"F58": "Zr11 1.89", "F73": "Zr9 2.07, Zr12 2.27", "F67": "Zr14 1.88", "F107": "Zr10 1.88", "Zr11": "F58 1.89, F71 2.02, F105 2.02, F70 2.05, F44 2.08, F59 2.09", "Zr10": "F107 1.88, F55 2.07, F75 2.08, F56 2.09, F57 2.11, F52 2.13, F110 2.28", "Zr5": "F113 1.87, F95 1.99, F102 2.05, F40 2.07, F38 2.07, F94 2.14", "Zr12": "8 F at 2.07 to 2.27"}, "gap_eV": {"r²SCAN+rVV10": 5.57, "HSE06-D3(BJ)": 7.06}, "dipole_e_Å": 0.59, "positions_Å": "Zr5 -2.68 0.66 13.76; Zr10 4.08 5.87 13.94; Zr11 -1.80 5.21 13.11; Zr12 3.36 3.15 10.77; F58 -1.34 3.99 14.48; F67 3.82 1.12 14.95; F73 1.38 3.25 11.87; F107 3.25 5.22 15.50"}, {"state": "Zr(C₂H₅)₄", "formula": "ZrC₈H₂₀", "bonded_neighbours_Å": {"Zr1": "C9 2.22, C16 2.22, C23 2.23, C2 2.23"}, "bader_charges_e": {"Zr1": 2.15, "C2": -0.44, "C9": -0.45, "C16": -0.45, "C23": -0.44}, "homo_lumo_gap_eV": {"r²SCAN+rVV10": 4.09, "HSE06-D3(BJ)": 5.08}, "positions_Å": "Zr1 10.22 9.96 9.69; C2 10.23 9.70 7.47; C3 11.42 8.76 7.24; H4 10.33 10.62 6.88; H5 9.30 9.21 7.16; H6 12.38 9.26 7.43; H7 11.47 8.37 6.22; H8 11.40 7.89 7.90; C9 8.77 11.54 10.28; C10 7.38 10.92 10.13; H11 8.90 12.37 9.57; H12 8.92 11.96 11.28; H13 7.25 10.42 9.17; H14 6.57 11.66 10.20; H15 7.18 10.17 10.90; C16 9.57 8.04 10.60; C17 8.69 7.16 9.70; H18 10.47 7.49 10.92; H19 9.03 8.29 11.52; H20 9.22 6.86 8.78; H21 7.78 7.68 9.38; H22 8.37 6.23 10.19; C23 12.27 10.54 10.33; C24 12.64 11.75 9.46; H25 12.26 10.81 11.39; H26 13.01 9.74 10.22; H27 11.90 12.55 9.55; H28 12.70 11.49 8.40; H29 13.60 12.19 9.73"}, {"state": "ZrF₄", "formula": "ZrF₄", "bonded_neighbours_Å": {"Zr1": "F5 1.90, F3 1.90, F2 1.90, F4 1.90"}, "bader_charges_e": {"Zr1": 2.75, "F5": -0.69}}, {"state": "Zn(C₂H₅)₂", "formula": "ZnC₄H₁₀", "bonded_neighbours_Å": {"Zn1": "C2 1.93, C9 1.93"}, "bader_charges_e": {"Zn1": 0.78, "C9": -0.31}}, {"state": "ZnF(C₂H₅)", "formula": "ZnC₂H₅F", "bonded_neighbours_Å": {"Zn1": "F2 1.74, C3 1.90"}, "bader_charges_e": {"Zn1": 0.99, "F2": -0.72, "C3": -0.27}}]}, "run_times": ["r²SCAN+rVV10 relaxation in our DFT code, with the learned potential PET-MAD choosing the steps, 22 runs (130 to 159 atoms): 48 to 1,091 s each on 16 vCPUs (AMD EPYC, AMD EPYC 9755, Intel Xeon, Intel Xeon Platinum 8488C).", "r²SCAN+rVV10 single point in our DFT code, with a search for lower electronic states, 22 runs (130 to 159 atoms): 89 to 474 s each on 16 vCPUs (AMD EPYC, AMD EPYC 9755, Intel Xeon, Intel Xeon 6975P-C).", "search for low forms with the learned potential PET-MAD and D3(BJ), 11 runs (130 to 159 atoms): 1,907 to 7,234 s each on 16 vCPUs (AMD EPYC, Intel Xeon).", "search for low forms with the learned potential PET-MAD and D3(BJ) (135 atoms): 2,997 s on 32 vCPUs (AMD EPYC).", "rev-vdW-DF2 single point in our DFT code, with a search for lower electronic states, 5 runs (130 to 159 atoms): 48 to 235 s each on 16 vCPUs (AMD EPYC, AMD EPYC 9755).", "RPBE single point in our DFT code, with a search for lower electronic states, 5 runs (130 to 159 atoms): 39 to 142 s each on 16 vCPUs (AMD EPYC, AMD EPYC 9755).", "HSE06-D3(BJ) single point in our DFT code, with a search for lower electronic states, 3 runs (130 to 135 atoms): 20 to 23 s each on one H200.", "ωB97M-V single point in our DFT code, with a search for lower electronic states, 3 runs (135 to 159 atoms): 58 to 66 s each on one H100.", "HSE06-D3(BJ) single point in our DFT code, with a search for lower electronic states, 2 runs (153 to 159 atoms): 24 to 26 s each on one H100.", "search for a molecule's low forms with the learned potential OrbMol-v2, 6 runs (2 to 29 atoms): 11 to 229 s each on 8 vCPUs (AMD EPYC, Intel Xeon).", "r²SCAN+rVV10 relaxation of a molecule in our DFT code, with the learned potential OrbMol-v2 choosing the steps, 6 runs (2 to 29 atoms): 12 to 119 s each on 16 vCPUs (AMD EPYC).", "r²SCAN+rVV10 single point of a molecule in our DFT code, with a search for lower electronic states, 5 runs (2 to 15 atoms): 32 to 51 s each on 8 vCPUs (AMD EPYC).", "rev-vdW-DF2 single point of a molecule in our DFT code, with a search for lower electronic states, 5 runs (2 to 15 atoms): 18 to 36 s each on 8 vCPUs (AMD EPYC).", "RPBE single point of a molecule in our DFT code, with a search for lower electronic states, 5 runs (2 to 15 atoms): 9 to 18 s each on 8 vCPUs (AMD EPYC).", "HSE06-D3(BJ) single point of a molecule in our DFT code, with a search for lower electronic states, 2 runs (2 to 8 atoms): 19 to 24 s each on 8 vCPUs (AMD EPYC).", "ωB97M-V single point of a molecule in our DFT code, with a search for lower electronic states, 2 runs (2 to 8 atoms): 65 to 66 s each on 8 vCPUs (AMD EPYC).", "ωB97M-V single point in our DFT code, with a search for lower electronic states, 2 runs (130 atoms): 57 to 63 s each on one H200.", "r²SCAN+rVV10 single point of a molecule in our DFT code, with a search for lower electronic states (29 atoms): 80 s on 16 vCPUs (AMD EPYC).", "rev-vdW-DF2 single point of a molecule in our DFT code, with a search for lower electronic states (29 atoms): 58 s on 16 vCPUs (Intel Xeon).", "RPBE single point of a molecule in our DFT code, with a search for lower electronic states (29 atoms): 38 s on 16 vCPUs (AMD EPYC).", "HSE06-D3(BJ) single point of a molecule in our DFT code, with a search for lower electronic states (29 atoms): 106 s on 16 vCPUs (AMD EPYC).", "ωB97M-V single point of a molecule in our DFT code, with a search for lower electronic states (29 atoms): 311 s on 16 vCPUs (AMD EPYC).", "HSE06-D3(BJ) single point of a molecule in our DFT code, with a search for lower electronic states, 3 runs (5 to 15 atoms): 10 to 13 s each on one H200.", "ωB97M-V single point of a molecule in our DFT code, with a search for lower electronic states, 3 runs (5 to 15 atoms): 14 to 20 s each on one H200.", "r²SCAN+rVV10 single point of the bulk crystal in our DFT code, with a search for lower electronic states (30 atoms): 18 s on 16 vCPUs (AMD EPYC).", "rev-vdW-DF2 single point of the bulk crystal in our DFT code, with a search for lower electronic states (30 atoms): 11 s on 16 vCPUs (AMD EPYC).", "RPBE single point of the bulk crystal in our DFT code, with a search for lower electronic states (30 atoms): 10 s on 16 vCPUs (AMD EPYC).", "HSE06-D3(BJ) single point of the bulk crystal in our DFT code, with a search for lower electronic states (30 atoms): 23 s on one H200.", "ωB97M-V single point of the bulk crystal in our DFT code, with a search for lower electronic states (30 atoms): 36 s on one H200."]}